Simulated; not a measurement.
{"formula": "SrCa2Pd2Pt7", "space_group": "R-3m", "property": "vacancy", "of": {"defect": "Ca vacancy", "charge": 0}, "method": {"name": "r²SCAN supercell, relaxed in a fixed cell", "program": "dft", "known_error": "In 25 pure metals the vacancy's energy was 0.3 eV from the measured one on average and up to 1.1 eV off; no alloy or metallic compound was checked, and of magnetic compounds only two oxides, whose O vacancies were 0.3 and 0.9 eV too high."}, "notes": ["It is in a supercell of 48 atoms that repeats every 10.8 Å.", "In the compound the chemical potential of Ca is at most its element's, and wherever it is lower, the vacancy costs less by as much.", "The values leave out spin–orbit coupling."], "caution": "Some of these results are doubtful; see the notes after them.", "structure": {"cell": {"a": 5.396, "c": 26.492}, "sites": [["Sr", "3a", 0, 0, 0], ["Ca", "6c", 0, 0, 0.1414], ["Pd", "6c", 0, 0, 0.332], ["Pt", "3b", 0, 0, 0.5], ["Pt", "18h", 0.1651, 0.8349, 0.248]], "relaxed_in": "r²SCAN", "starting_structure": "a calculated one from the Open Quantum Materials Database"}, "values": {"formation_energy_with_its_atom_put_in_its_element_eV": 3.61, "the_same_with_no_atom_moved_eV": 3.9, "element_as": "fcc Ca (space group Fm-3m)", "change_of_net_moment_muB": 0.0}, "ground_state": {"method": "r²SCAN", "program": "dft", "energy_above_hull_meV_per_atom": 0, "magnetic_order": "none"}, "notes_on_the_results": {"notes": ["The energy with no atom moved is rough, since it adds the gain by relaxing as found on the relaxation's coarser k-points.", "Relaxing moves the nearest atoms: 12 Pt by 0.01 Å outwards; 3 Ca by 0.23 Å inwards.", "The final run's finer k-points raised the vacancy's energy by 0.18 eV, which is included. A learned potential (PET-OMat) gave DFT its first guess, and found no other low minimum by pushing the atoms around this vacancy."]}, "run_times": {"this_property": ["The learned potential PET-OMat, relaxations of a supercell with a vacancy (47 atoms, 1 defect position): 27 s on 16 vCPUs (Intel Xeon).", "r²SCAN relaxation in a fixed cell, 2 runs (16 k-points): 16 s (47 atoms, 4 steps) and 34 s (48 atoms, 5 steps) on 16 vCPUs (AMD EPYC).", "r²SCAN single point, 4 runs: from 12 s (12 atoms, 784 k-points) to 84 s (47 atoms, 196 k-points) on 16 vCPUs (AMD EPYC), summing to 2.6 min.", "r²SCAN single point, 2 runs: 9 s (12 atoms, 64 k-points) and 52 s (47 atoms, 16 k-points) on 4 vCPUs (AMD EPYC).", "Together these used 67 vCPU-minutes.", "Its runs, timed or not, include those on the perfect crystal, but not any shared ones behind its element's energy."]}}